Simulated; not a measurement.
{"formula": "AuCrSnSe3", "space_group": "Cmcm", "property": "lattice thermal conductivity", "of": {"temperature_K": 300}, "method": {"name": "the phonons' Boltzmann equation with three-phonon, four-phonon and isotope scattering but none by electrons or spins, and wave-like tunnelling between branches, on forces from r²SCAN", "program": "The DFT code, phono3py 4.13 and FourPhonon 1.3, with our own scripts for the force constants", "known_error": "In our test on six metals, against the lattice's part in published calculations that have the electrons' scattering, three came within 15% and three were about 2 to 4 times too high, and four carbides and nitrides that we checked for their high values were 4 to 9 times too high."}, "notes": ["The crystal is taken as perfectly ordered, and any mixing of its elements on one kind of site, as in a solid solution, would usually lower the conductivity, and greatly if their masses differ widely.", "The conductivity is a mean over directions, for the perfect lattice as it is at 0 K, whether or not that survives to this temperature.", "The force constants were fitted to the forces in 118 randomly displaced supercells, without the long-range forces of Born charges, which need a gap.", "The forces are those of the ferromagnetic state that was calculated, at 0 K. Heat that the spins carry is left out, and so is their scattering of phonons. That scattering would lower the lattice's part, above all where the spins are disordered.", "In r²SCAN the crystal has no gap, or one of under 0.1 eV. Heat that electrons carry, which is most of a good metal's, is left out, and so is their scattering of phonons. In our test, InAs, InSb and black phosphorus, whose calculated gaps are under 0.1 eV, came within 13% of their measured conductivities. Cu, TiC and θ-TaN came within 15% of the lattice's part in published calculations that have that scattering, but W was 4 times as high. Al was about 2 to 3.5 times as high as published even without it. TiN, HfN, TaC and NbC, which were checked for their high values, were 4 to 9 times as high as published lattice parts.", "The strongest bonds set the cubic forces' share, which says little of a loosely held atom.", "The carriers' medians are weighted by the heat that each mode carries, and that of the free path needn't be the product of the other two. These medians follow whichever modes still carry the heat, so more scattering can raise them.", "The carriers' speed along a direction is only its part that way, and the figures that name no direction are of the mean.", "Branches are counted from the lowest at each wavevector.", "The phonons' mesh has 750 wavevectors, and a listed mode's share of the heat is that of all its equivalent wavevectors together. The modes nearest Γ also stand for the longer waves that the mesh misses, so their shares, and those of the lowest frequencies, depend on the mesh.", "Tunnelling between branches is in the conductivity, and is left out of the shares of the heat and of the medians.", "An element's sites are numbered in the order in which the structure lists them.", "The heat capacity and the diffusivity too are the vibrations' alone.", "The supercells' electrons are smeared by 0.2 eV, which weakens any anomaly that comes from the Fermi surface.", "Wavevectors q are in the reciprocal axes of the conventional cell.", "The values leave out spin–orbit coupling.", "The remaining notes are on the crystal's structure and ground state.", "Without a U, r²SCAN can turn an insulating sulfide or selenide with moments into a metal, as r²SCAN did GaV₄S₈ in our tests, though most such metals had no gap in HSE06 either.", "r²SCAN can give a metal moments that are too large, or that the real one lacks, and can choose the wrong order."], "structure": {"cell": {"a": 3.833, "b": 14.097, "c": 10.311}, "sites": [["Au", "4c", 0, 0.3368, 0.25], ["Cr", "4a", 0, 0, 0], ["Sn", "4c", 0, 0.6854, 0.25], ["Se", "4c", 0, 0.0432, 0.25], ["Se", "8f", 0, 0.3795, 0.0185]], "relaxed_in": "r²SCAN", "starting_structure": "a calculated one from the Open Quantum Materials Database"}, "values": {"conductivity_W_per_m_K": 2.0, "conductivity_by_axis_W_per_m_K": {"a": 3.0, "b": 0.95, "c": 2.1}, "isotopically_pure_conductivity_W_per_m_K": 2.0, "conductivity_in_100_nm_grains_W_per_m_K": 1.3, "conductivity_by_axis_within_one_100_nm_grain_W_per_m_K": {"a": 1.9, "b": 0.51, "c": 1.5}, "frequency_below_which_heat_is_carried_in_100_nm_grains_cm-1": {"50%": 42, "90%": 125}, "percent_of_heat_by_the_lowest_three_branches_in_100_nm_grains": 48, "lattice_thermal_diffusivity_mm2_per_s": 1.2, "isochoric_heat_capacity_MJ_per_m3_K": 1.71, "heat_carriers": {"median_free_path_nm": 36, "median_speed_km_per_s": 1.6, "median_lifetime_ps": 22, "percent_of_heat_capacity_that_carries_half_the_heat": 0.67}, "heat_carriers_along_the_best_direction": {"median_speed_km_per_s": 1.5, "median_lifetime_ps": 20, "percent_of_heat_capacity_that_carries_half_the_heat": 0.47}, "heat_carriers_along_the_worst_direction": {"median_speed_km_per_s": 1.2, "median_lifetime_ps": 47, "percent_of_heat_capacity_that_carries_half_the_heat": 0.1}, "frequency_below_which_heat_is_carried_cm-1": {"50%": 28, "90%": 109}, "percent_of_heat_by_frequency_cm-1": {"0 to 20": 36, "20 to 40": 30, "40 to 60": 9, "60 to 80": 11, "80 to 100": 3, "100 to 120": 4, "120 to 140": 3, "over 140": 4}, "percent_of_heat_by_branch": {"1": 25, "2": 28, "3": 13, "4": 2, "5": 3, "6": 2, "7 to 36": 27}, "modes_that_carry_the_most_heat": [{"branch": 1, "at": "q = (1/15, 0, 0)", "equivalent_wavevectors": 2, "frequency_cm-1": 11, "speed_km_per_s": 1.8, "lifetime_ps": 510, "percent_of_heat": 6.5}, {"branch": 2, "at": "q = (0, 0, 1/5)", "equivalent_wavevectors": 2, "frequency_cm-1": 12, "speed_km_per_s": 1.8, "lifetime_ps": 330, "percent_of_heat": 5.0}, {"branch": 3, "at": "q = (1/15, 0, 0)", "equivalent_wavevectors": 2, "frequency_cm-1": 19, "speed_km_per_s": 3.0, "lifetime_ps": 97, "percent_of_heat": 3.5}, {"branch": 2, "at": "q = (1/15, 1/5, 0)", "equivalent_wavevectors": 4, "frequency_cm-1": 13, "speed_km_per_s": 1.7, "lifetime_ps": 180, "percent_of_heat": 3.3}, {"branch": 2, "at": "q = (0, 1/5, 1/5)", "equivalent_wavevectors": 4, "frequency_cm-1": 15, "speed_km_per_s": 1.8, "lifetime_ps": 94, "percent_of_heat": 2.1}, {"branch": 1, "at": "q = (0, 1/5, 0)", "equivalent_wavevectors": 2, "frequency_cm-1": 8, "speed_km_per_s": 1.6, "lifetime_ps": 250, "percent_of_heat": 1.9}, {"branch": 2, "at": "q = (1/15, 1/5, 1/5)", "equivalent_wavevectors": 8, "frequency_cm-1": 21, "speed_km_per_s": 2.0, "lifetime_ps": 36, "percent_of_heat": 1.8}, {"branch": 2, "at": "q = (1/15, 0, 1/5)", "equivalent_wavevectors": 4, "frequency_cm-1": 19, "speed_km_per_s": 2.1, "lifetime_ps": 56, "percent_of_heat": 1.7}], "heat_capacity_weighted_anharmonic_linewidth_percent_of_frequency": 2.7, "cubic_forces_at_classical_thermal_displacements_percent_of_harmonic": 23, "four_phonon_percent_of_heat_carrying_phonons_scattering": 14, "tunnelling_percent_of_conductivity": 4}, "ground_state": {"method": "r²SCAN", "program": "dft", "energy_above_hull_meV_per_atom": 43, "magnetic_order": "ferromagnetic"}, "notes_on_the_results": {"notes": ["The conductivity would be 17% higher without four-phonon scattering, and 1% lower in the relaxation-time approximation.", "Our own correction for the longest sound waves, which phono3py's mesh samples poorly, gives 15% of the conductivity.", "The grains' walls are taken to scatter every phonon. The conductivity in grains includes 0.09 W/(m K) of tunnelling, which was calculated again with the walls' scattering added to the modes' widths. The values by axis within one grain include tunnelling.", "Tunnelling isn't calculated again for the mean values without four-phonon scattering and with one isotope of each element, but is held at 0.09 W/(m K).", "By the fitted force constants, the lowest optical mode at Γ is 42 cm⁻¹, moving the atoms mostly along a, with 77% of its kinetic energy on Au and 18% on Sn; and the lowest mode of the waves that double the cell, at q = (0, 0, 1/2), is 25 cm⁻¹, moving the atoms mostly along b, with 41% of its kinetic energy on Au, 35% on Se (24% on Se2 and 10% on Se1) and 17% on Sn. Under 40 cm⁻¹ the fit can be off by tens of cm⁻¹, and can hide a weak instability. A mode can be low because its atoms are heavy, so these shares needn't show which atom is held most loosely.", "A separate calculation of its harmonic spectrum, by frozen waves, found no imaginary mode at its own wavevectors."]}, "run_times": {"this_property": ["Drawing of randomly displaced supercells: 1 s on 4 vCPUs (AMD EPYC).", "r²SCAN single point, 122 runs (spin-polarised): from 37 s (48 atoms, 12 k-points) to 3.0 min (60 atoms, 40 k-points) on 16 vCPUs, summing to 2.7 h.", "phono3py and FourPhonon, phonon Boltzmann transport with three-phonon scattering and randomly sampled four-phonon processes, after a fit of force constants to given forces (12 atoms, 750 three-phonon q-points): 4.4 min on 16 vCPUs (AMD EPYC).", "Together these used 45 vCPU-hours."]}}